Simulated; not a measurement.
{"material": "amorphous SiO₂/largely crystalline HfO₂ with an oxide layer of 50% La and 50% Na", "family": "dipole layers between amorphous silica and largely crystalline hafnia", "design": {"dopant": "Na", "codopant": "La", "share": 50}, "added_cations_1e14_per_cm2": {"La": 3.63, "Na": 3.63}, "method": "Learned potentials made this structure. NEP89 quenched the two films, and PET-MAD relaxed them, and then, with every mass set to 25 u, melted the middle of the stack at 5000 K, held it at 3200 K for 4.5 ps, cooled it to 1400 K in 9 ps and then to 100 K, and relaxed it. r²SCAN at 500 eV (PAW, Γ point, dipole correction) then relaxed it for up to 12 steps, towards 0.12 eV/Å. Atoms tagged 0 stayed where the potentials put them, and those tagged 2 moved as one body. The undoped stacks' and crystalline oxides' values were calculated beforehand in the DFT code, with the same PAW files. A threshold shift is the vacuum step of a blank, which is the same stack with a layer of HfO₂, less this stack's.", "check_against_measurements": "This method missed its check: for six elements, differences between mean shifts were 0.32 V off, where 0.25 was allowed and predicting no change gives 0.44. That supports a large change's direction, and not its size. The other quantities are unchecked. No measured shift was compared for Na.", "limits": "There is no silicon channel, gate metal or fixed charge, and the layer was put at the interface by hand. The potentials have no explicit long-range electrostatics. PET-MAD's energies favour large dipoles more than r²SCAN's do, so it probably exaggerates differences between layers. The slab's free faces can set its gap. The melt's height is fixed by an assumed volume for each oxide, which the added thickness mostly repeats.", "note": "This is one small glass. Its step scatters from glass to glass by 0.6 to 1.2 V, depending on the layer, so only the mean of many is a prediction. A state's shares are as the DFT code divides it among the atoms, and another division would give other shares.", "zero_of_the_shifts": "The blank only adds HfO₂ to HfO₂, which should shift nothing, yet its vacuum step lies 0.26 ± 0.05 V from that of the stack with no layer, for an unknown cause. So the zero of these shifts is unsure by about that much, and those from the blank were mostly more negative than the measured ones.", "threshold_shift_of_all_cells_V": {"mean": -1.167, "standard_error": 0.083, "cells": 125, "mean_from_the_stack_with_no_layer": -0.897}, "r2SCAN": {"vacuum_step_hafnia_less_silica_eV": 0.333, "slab_gap_eV": 3.912, "highest_filled_state_shares": {"O": 0.95, "Si": 0.0, "Hf": 0.04, "Na": 0.0, "La": 0.0}, "lowest_empty_state_shares": {"O": 0.67, "Si": 0.21, "Hf": 0.07, "Na": 0.04, "La": 0.02}, "threshold_shift_V": -1.959, "largest_force_left_eV_per_angstrom": 0.108, "dopants": {"La": {"effective_coordination_number": 5.0, "oxygen_bond_angstrom": 2.408, "share_of_its_oxygens_on_Si": 0.37, "share_of_its_oxygens_on_Hf": 0.68}, "Na": {"effective_coordination_number": 4.6, "oxygen_bond_angstrom": 2.36, "share_of_its_oxygens_on_Si": 0.63, "share_of_its_oxygens_on_Hf": 0.37}}, "Si_O_Si_bridges": 44, "oxygens_on_one_Si": 8, "O_O_bonds": 0}, "structure_from_the_learned_potentials": {"cell_angstrom": [10.5, 10.5, 29.0], "elements": "O Si O O O O O O O O O O O Si Si Si O O Si Si O O O O Si Si O Si Si O Si O Si O O O O Si O Si Si O O O Si O O O O O Si O O O O O O O Si O Si O Si O O Si Si Si Si O O O O Hf O O O Hf O O O Hf O O Hf O O Hf Hf O O Hf O O O O Hf O O O O Hf Hf O Hf O Hf Hf O Hf O O O Hf O O Hf O O Hf O O O Hf Hf O Hf O O O O Hf Hf O O Hf O O O O O Hf O O Na O La O Na O O La O Na O La La O Na O", "tags": "1001100011101111001100100000111001101100011111010110100111100001110011001211212221112211222111111221212222212112122211212211211122122112211122211111111111111111", "positions_angstrom": [[6.174, 9.998, 10.26], [8.002, 7.991, 6.18], [7.133, 3.147, 7.55], [7.899, 6.619, 9.646], [0.8, 5.948, 10.734], [8.863, 3.274, 5.643], [6.727, 7.056, 5.793], [1.797, 2.548, 8.63], [9.918, 7.481, 12.592], [5.924, 4.65, 13.332], [1.683, 8.199, 9.733], [3.029, 1.208, 6.716], [7.543, 0.932, 12.076], [6.773, 10.031, 11.809], [0.91, 1.305, 11.93], [3.29, 6.455, 12.545], [7.755, 9.486, 5.518], [6.931, 1.698, 5.294], [6.773, 5.005, 12.038], [4.108, 9.204, 12.674], [6.109, 5.636, 7.926], [7.339, 0.576, 7.654], [0.092, 2.024, 10.619], [2.779, 5.827, 8.531], [5.842, 5.8, 6.339], [6.678, 1.872, 8.421], [9.803, 2.257, 8.098], [6.895, 0.259, 6.095], [4.847, 9.182, 9.718], [1.802, 7.048, 12.945], [0.488, 6.245, 12.401], [10.271, 7.116, 8.311], [10.006, 3.238, 6.78], [3.85, 9.308, 11.006], [7.711, 3.664, 11.788], [5.298, 10.439, 6.098], [5.975, 5.352, 10.648], [6.891, 2.279, 11.436], [10.113, 4.796, 7.226], [2.876, 5.554, 6.932], [8.895, 7.682, 8.969], [7.22, 2.125, 9.86], [0.192, 1.66, 13.305], [5.55, 9.96, 12.871], [8.342, 7.618, 12.989], [0.783, 10.168, 11.481], [8.03, 8.326, 7.764], [3.326, 6.435, 10.903], [1.516, 6.285, 6.346], [7.915, 10.35, 15.907], [0.592, 9.383, 10.054], [4.183, 9.732, 8.263], [5.333, 2.415, 11.675], [0.881, 2.665, 6.131], [4.234, 6.1, 6.208], [9.564, 8.794, 9.952], [4.358, 7.601, 12.979], [7.742, 8.782, 12.041], [2.096, 6.607, 9.887], [3.01, 3.944, 6.738], [10.464, 6.344, 6.887], [6.355, 4.455, 5.523], [4.367, 0.51, 7.301], [2.412, 1.846, 11.822], [0.736, 0.09, 8.932], [6.289, 6.336, 9.389], [2.219, 2.569, 7.05], [7.271, 3.165, 5.938], [0.45, 1.677, 9.088], [5.378, 7.673, 9.41], [9.401, 7.14, 5.881], [5.075, 1.674, 8.204], [3.614, 4.72, 18.059], [9.206, 9.989, 23.278], [1.054, 6.186, 18.106], [0.759, 1.954, 20.002], [5.706, 8.525, 21.885], [8.955, 8.982, 19.713], [2.206, 0.748, 21.698], [2.207, 3.274, 21.887], [7.457, 0.782, 23.654], [6.248, 1.111, 15.912], [0.714, 9.951, 15.766], [0.185, 7.872, 19.955], [7.455, 7.407, 22.175], [3.955, 6.033, 23.646], [0.036, 4.881, 13.066], [4.596, 6.182, 17.074], [2.207, 9.99, 23.28], [3.957, 8.841, 23.706], [9.204, 0.743, 21.695], [7.042, 8.357, 16.207], [7.555, 2.136, 19.987], [9.808, 4.062, 18.989], [9.624, 1.896, 17.062], [6.11, 6.576, 15.657], [3.564, 3.073, 16.858], [3.957, 0.783, 23.65], [2.207, 8.524, 21.888], [3.856, 7.459, 19.984], [5.707, 6.0, 21.693], [2.426, 0.734, 19.515], [3.956, 2.158, 22.179], [9.206, 3.268, 21.89], [5.706, 4.742, 23.275], [7.453, 3.593, 23.705], [3.955, 7.409, 22.177], [9.43, 2.188, 19.113], [7.455, 8.841, 23.702], [2.073, 7.637, 18.922], [7.521, 7.561, 20.087], [0.458, 3.59, 23.705], [9.748, 0.081, 18.861], [5.707, 9.992, 23.278], [9.208, 8.52, 21.887], [0.454, 6.031, 23.655], [5.79, 1.161, 19.534], [3.217, 7.591, 17.097], [9.21, 5.992, 21.694], [5.641, 8.448, 19.614], [2.201, 5.997, 21.696], [3.957, 3.592, 23.704], [3.343, 5.002, 13.125], [9.68, 10.374, 16.839], [0.456, 7.403, 22.18], [4.321, 1.582, 15.425], [6.818, 4.633, 15.15], [5.97, 7.425, 17.945], [0.457, 8.84, 23.706], [7.456, 6.034, 23.646], [7.103, 2.635, 14.984], [2.206, 4.741, 23.278], [7.455, 2.156, 22.18], [4.432, 10.085, 19.304], [7.027, 9.983, 19.444], [0.457, 2.155, 22.179], [5.706, 3.275, 21.884], [5.06, 4.317, 16.049], [5.503, 9.603, 16.046], [8.734, 8.457, 17.62], [5.709, 0.749, 21.698], [9.206, 4.74, 23.278], [0.454, 0.78, 23.65], [5.774, 1.862, 17.662], [0.813, 9.18, 13.61], [8.129, 7.946, 14.533], [3.011, 9.938, 16.167], [3.043, 9.796, 13.688], [3.716, 2.403, 10.1], [2.634, 1.508, 17.707], [3.974, 2.022, 20.066], [3.801, 2.87, 13.44], [2.156, 3.402, 15.545], [1.771, 4.363, 19.684], [1.878, 9.562, 18.517], [10.384, 3.308, 14.974], [9.388, 5.953, 18.079], [7.74, 6.196, 12.5], [9.781, 4.085, 10.987], [8.657, 4.902, 15.927]]}, "structure_after_r2SCAN": {"cell_angstrom": [10.5, 10.5, 29.0], "elements": "O Si O O O O O O O O O O O Si Si Si O O Si Si O O O O Si Si O Si Si O Si O Si O O O O Si O Si Si O O O Si O O O O O Si O O O O O O O Si O Si O Si O O Si Si Si Si O O O O Hf O O O Hf O O O Hf O O Hf O O Hf Hf O O Hf O O O O Hf O O O O Hf Hf O Hf O Hf Hf O Hf O O O Hf O O Hf O O Hf O O O Hf Hf O Hf O O O O Hf Hf O O Hf O O O O O Hf O O Na O La O Na O O La O Na O La La O Na O", "tags": "1001100011101111001100100000111001101100011111010110100111100001110011001211212221112211222111111221212222212112122211212211211122122112211122211111111111111111", "positions_angstrom": [[6.189, 9.948, 10.222], [8.002, 7.991, 6.18], [7.133, 3.147, 7.55], [7.896, 6.62, 9.632], [0.83, 5.874, 10.711], [8.863, 3.274, 5.643], [6.727, 7.056, 5.793], [1.797, 2.548, 8.63], [9.931, 7.401, 12.483], [5.929, 4.539, 13.236], [1.685, 8.16, 9.71], [3.029, 1.208, 6.716], [7.587, 0.829, 12.032], [6.786, 9.947, 11.768], [0.977, 1.257, 11.886], [3.314, 6.388, 12.538], [7.755, 9.486, 5.518], [6.931, 1.698, 5.294], [6.786, 4.894, 11.958], [4.118, 9.136, 12.622], [6.109, 5.636, 7.926], [7.339, 0.576, 7.654], [0.104, 1.969, 10.604], [2.779, 5.827, 8.531], [5.842, 5.8, 6.339], [6.678, 1.872, 8.421], [9.803, 2.257, 8.098], [6.895, 0.259, 6.095], [4.853, 9.152, 9.694], [1.82, 6.988, 12.91], [0.514, 6.169, 12.378], [10.271, 7.116, 8.311], [10.006, 3.238, 6.78], [3.855, 9.246, 10.969], [7.744, 3.567, 11.743], [5.298, 10.439, 6.098], [5.979, 5.258, 10.576], [6.927, 2.18, 11.41], [10.113, 4.796, 7.226], [2.876, 5.554, 6.932], [8.895, 7.682, 8.969], [7.289, 2.064, 9.834], [0.275, 1.566, 13.276], [5.56, 9.906, 12.833], [8.354, 7.486, 12.883], [0.84, 10.133, 11.423], [8.03, 8.326, 7.764], [3.347, 6.381, 10.892], [1.516, 6.285, 6.346], [7.862, 10.067, 15.775], [0.613, 9.364, 10.006], [4.183, 9.732, 8.263], [5.366, 2.319, 11.597], [0.881, 2.665, 6.131], [4.234, 6.1, 6.208], [9.572, 8.804, 9.929], [4.39, 7.538, 12.943], [7.713, 8.664, 11.974], [2.109, 6.576, 9.895], [3.01, 3.944, 6.738], [10.464, 6.344, 6.887], [6.355, 4.455, 5.523], [4.367, 0.51, 7.301], [2.457, 1.832, 11.732], [0.748, 0.067, 8.872], [6.293, 6.318, 9.386], [2.219, 2.569, 7.05], [7.271, 3.165, 5.938], [0.456, 1.652, 9.072], [5.37, 7.641, 9.383], [9.401, 7.14, 5.881], [5.075, 1.674, 8.204], [3.684, 4.382, 17.966], [9.216, 9.531, 23.054], [1.035, 5.793, 17.908], [0.768, 1.542, 19.799], [5.715, 8.068, 21.661], [8.948, 8.668, 19.555], [2.215, 0.29, 21.474], [2.216, 2.816, 21.663], [7.466, 0.325, 23.43], [6.202, 0.794, 15.673], [0.686, 9.551, 15.618], [0.17, 7.476, 19.73], [7.464, 6.949, 21.951], [3.964, 5.575, 23.422], [0.063, 4.817, 13.058], [4.583, 5.838, 16.91], [2.216, 9.533, 23.056], [3.967, 8.383, 23.482], [9.214, 0.285, 21.472], [7.005, 8.059, 16.077], [7.564, 1.737, 19.76], [9.893, 3.668, 18.785], [9.646, 1.553, 16.867], [6.118, 6.266, 15.497], [3.639, 2.712, 16.8], [3.966, 0.325, 23.426], [2.216, 8.066, 21.664], [3.87, 7.062, 19.764], [5.716, 5.542, 21.469], [2.424, 0.335, 19.318], [3.965, 1.7, 21.955], [9.215, 2.811, 21.666], [5.716, 4.284, 23.051], [7.462, 3.135, 23.481], [3.964, 6.951, 21.953], [9.45, 1.818, 18.907], [7.464, 8.383, 23.478], [2.064, 7.23, 18.724], [7.546, 7.174, 19.864], [0.467, 3.132, 23.481], [9.764, -0.277, 18.663], [5.716, 9.534, 23.054], [9.217, 8.062, 21.663], [0.463, 5.573, 23.431], [5.796, 0.783, 19.308], [3.187, 7.21, 16.898], [9.219, 5.535, 21.47], [5.637, 8.08, 19.44], [2.21, 5.539, 21.472], [3.966, 3.134, 23.481], [3.359, 4.94, 13.124], [9.651, 10.015, 16.65], [0.465, 6.946, 21.956], [4.277, 1.296, 15.265], [6.828, 4.338, 15.045], [5.957, 7.099, 17.758], [0.466, 8.382, 23.482], [7.465, 5.576, 23.422], [6.982, 2.348, 14.721], [2.215, 4.283, 23.054], [7.464, 1.698, 21.956], [4.446, 9.706, 19.052], [7.034, 9.606, 19.247], [0.466, 1.697, 21.955], [5.715, 2.817, 21.66], [5.047, 3.997, 15.883], [5.46, 9.293, 15.862], [8.717, 8.139, 17.438], [5.718, 0.291, 21.474], [9.216, 4.282, 23.055], [0.463, 0.323, 23.426], [5.74, 1.534, 17.447], [0.794, 9.098, 13.46], [8.139, 7.727, 14.43], [2.993, 9.612, 16.044], [3.009, 9.713, 13.579], [3.728, 2.659, 10.092], [2.613, 1.134, 17.522], [3.982, 1.622, 19.847], [3.862, 2.773, 13.429], [2.247, 3.167, 15.491], [1.793, 3.964, 19.498], [1.882, 9.163, 18.351], [10.475, 3.159, 15.011], [9.344, 5.643, 18.12], [7.781, 6.076, 12.352], [9.82, 4.007, 11.038], [8.623, 4.576, 15.903]]}, "run_times": ["melt and quench of 2 cells with the learned potential PET-MAD, 64 runs (160 atoms): 2,275 to 6,032 s each on 4 vCPUs (AMD EPYC, Intel Xeon).", "r²SCAN relaxation, 125 runs (160 atoms): 146 to 963 s each on 16 vCPUs (AMD EPYC, Intel Xeon).", "HSE06 single point, 4 runs (160 atoms): 442 to 851 s each on 16 vCPUs (AMD EPYC, Intel Xeon)."]}